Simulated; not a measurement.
{"formula": "InZr4Te8", "space_group": "R-3m", "property": "plasma frequency and Fermi velocity", "method": {"name": "r²SCAN+rVV10", "program": "The DFT code and BoltzTraP2 26.3.1", "known_error": "In our tests on 28 metals, its plasma frequencies missed the measured ones by 13% in the median and were mostly too high, most of all in the magnets Fe and FeSn, at 1.7 and 2.6 times the measured."}, "notes": ["BoltzTraP2 interpolated the bands from 489 irreducible k-points. The sums over the Fermi surface are at 300 K, without spin–orbit coupling. The plasma frequency is Drude's, unscreened. All electrons are taken to have one mean free path λ, which isn't calculated. Correlations that make electrons heavier are left out."], "structure": {"cell": {"a": 7.993, "c": 23.011}, "sites": [["In", "3a", 0, 0, 0], ["Zr", "3b", 0, 0, 0.5], ["Zr", "9d", 0.5, 0, 0.5], ["Te", "6c", 0, 0, 0.2439], ["Te", "18h", 0.1651, 0.8349, 0.5775]], "relaxed_in": "r²SCAN+rVV10", "starting_structure": "a calculated one from the Alexandria database"}, "values": {"plasma_frequency_eV": 2.01, "rms_fermi_velocity_1e5_m_per_s": 3.74, "resistivity_times_mean_free_path_1e-16_ohm_m2": 47.9, "lowest_plasma_frequency_eV": 0.84, "highest_plasma_frequency_eV": 2.39, "resistivity_times_mean_free_path_along_best_axis_1e-16_ohm_m2": 34.4, "resistivity_times_mean_free_path_along_worst_axis_1e-16_ohm_m2": 218}, "ground_state": {"method": "r²SCAN+rVV10", "program": "dft", "energy_above_hull_meV_per_atom": 25, "magnetic_order": "none"}, "notes_on_the_results": {"notes": ["The plasma frequency is 2.39 eV in the ab plane and 0.84 along c, with a root mean square of 2.01. On their own k-mesh, these sums have 0.36 states per eV and atom at the Fermi level.", "The resistivity times λ is 34.4 × 10⁻¹⁶ Ω m² in the ab plane and 218 along c, with a harmonic mean of 47.9."]}, "run_times": {"this_property": ["r²SCAN+rVV10 single point with band energies, 7 runs (13 atoms, 100 k-points): from 9 s (bands at 28 k-points) to 43 s (bands at 320 k-points) on 16 vCPUs (AMD EPYC), summing to 3.2 min.", "BoltzTraP2, band interpolation and Boltzmann transport, 4 runs (13 atoms, 8 bands): from 2 s (28 irreducible k-points) to 3 s (489 irreducible k-points) on 4 vCPUs (AMD EPYC), summing to 10 s.", "Together these used 53 vCPU-minutes."]}}